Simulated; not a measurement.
{"formula": "Sr8Ga2Sn", "space_group": "C2/m", "property": "relaxed structure and formation energy", "method": {"name": "r²SCAN", "program": "dft", "known_error": "On alloys and other crystals with few anions or none in our tests, it missed measured formation enthalpies by 0.05 eV per atom and volumes by 1.5% on average. Its competing phases and elements may have used any of our builds. Put on one zero, their energies agreed within 0.13 meV per atom in nine of ten, but about one magnetic run in fifty ended in another state."}, "notes": ["A learned potential took the relaxation's first steps, and DFT finished it. No distortion of lower symmetry was looked for, except any that an order of spins or orbitals brings, so the crystal may be unstable against one.", "The values with spin–orbit coupling rest on a further run, with no atom moved and the spins started along c. All the others leave it out.", "The hull is built from a list of measured and predicted phases of these elements, in the same method. Most of those were relaxed by a learned potential and then loosely by DFT, which in a few left the potential's cell as it was.", "The states at the Fermi level are averaged over about 0.1 eV.", "A label such as Sr1 counts that element's sites, in the structure's order.", "The formation energy is relative to fcc Sr (ferromagnetic in r²SCAN, unlike the real metal; the moments lower that metal by about 8 meV per Sr atom), α-Ga and grey Sn.", "Our list of phases has no other structure of this formula, so none was compared.", "r²SCAN puts grey tin, the reference for Sn, about 0.1 eV per atom too far below white tin, the metal (against the real difference in Mehl et al., arXiv:2010.07168). So a metal's formation energy can be about 0.1 eV too high for each Sn atom, as our fit to measured intermetallics also finds, with a wide scatter. That changes its energy above the hull only where elemental Sn is a competing phase."], "caution": "Some of these results are doubtful; see the notes after them.", "structure": {"cell": {"a": 20.242, "b": 5.641, "c": 7.967, "beta": 108.71}, "sites": [["Sr", "4i", 0.0965, 0, 0.4511], ["Sr", "4i", 0.1717, 0, 0.9668], ["Sr", "4i", 0.295, 0, 0.6807], ["Sr", "4i", 0.4658, 0, 0.209], ["Ga", "4i", 0.3175, 0, 0.2991], ["Sn", "2a", 0, 0, 0]], "relaxed_in": "r²SCAN", "before_relaxation": {"source": "a calculated one from the Alexandria database", "space_group": "C2/m", "cell": {"a": 20.013, "b": 5.677, "c": 8.101, "beta": 109.96}, "sites": [["Sr", "4i", 0.0978, 0, 0.455], ["Sr", "4i", 0.1722, 0, 0.962], ["Sr", "4i", 0.3004, 0, 0.6899], ["Sr", "4i", 0.4678, 0, 0.2158], ["Ga", "4i", 0.3179, 0, 0.3057], ["Sn", "2a", 0, 0, 0]]}}, "values": {"formation_energy_eV_per_atom": -0.352, "energy_above_hull_meV_per_atom": 41, "cohesive_energy_eV_per_atom": 2.47, "band_gap_eV": 0.0, "states_at_fermi_level_per_eV_per_atom": 0.39, "unenhanced_sommerfeld_coefficient_mJ_per_K2_per_mol_of_atoms": 0.91, "density_g_per_cm3": 3.7, "volume_Å3_per_atom": 39.16, "magnetic_order": "ferromagnetic", "kind_of_order_is_decided_in_this_method": false, "net_moment_μB_per_formula_unit": 1.97, "formation_energy_with_spin_orbit_eV_per_atom": -0.353, "band_gap_with_spin_orbit_eV": 0.0, "states_at_fermi_level_with_spin_orbit_per_eV_per_atom": 0.39, "dimensions_of_bonding": 3, "is_polar": false, "nearest_neighbours_Å": {"Sr–Ga": 3.22, "Sr–Sn": 3.46}, "neighbours": {"Sr1": "1 Sn at 3.50 Å, 2 Ga at 3.57 Å and 9 Sr at 3.84 to 4.37 Å", "Sr2": "3 Ga (1 at 3.27 and 2 at 3.58 Å), 1 Sn at 3.57 Å and 6 Sr (3 at 3.88, 2 at 3.89 and 1 at 3.90 Å)", "Sr3": "3 Ga (1 at 3.22 and 2 at 3.66 Å) and 8 Sr at 3.84 to 4.02 Å", "Sr4": "1 Ga at 3.30 Å, 2 Sn at 3.46 Å and 10 Sr at 3.89 to 4.64 Å", "Ga": "9 Sr at 3.22 to 3.66 Å", "Sn": "8 Sr (4 at 3.46, 2 at 3.50 and 2 at 3.57 Å) [cube]"}, "lowest_mixture_of_other_formulas": [{"formula": "Sr8Ga7", "space_group": "P2_13", "share_of_atoms": 0.39, "formation_energy_eV_per_atom": -0.481, "structure_is_from": "the Materials Project"}, {"formula": "Sr", "share_of_atoms": 0.338}, {"formula": "Sr2Sn", "space_group": "Pnma", "share_of_atoms": 0.273, "formation_energy_eV_per_atom": -0.753, "structure_is_from": "the Materials Project"}], "energy_above_that_mixture_meV_per_atom": 41}, "notes_on_the_results": {"notes": ["A rougher run with slight opposed spins ended close enough in energy to parallel spins that those may not be the lowest, so the kind of order isn't decided.", "DFT often gives a metal weak moments that the real one lacks, so this one's may not be real."]}, "run_times": {"relaxation_and_ground_state": ["The learned potential PET-MAD, first guess at the structure, which DFT may not use (11 atoms): 12 s on 4 vCPUs (AMD EPYC).", "r²SCAN single point, 2 runs (11 atoms): 13 s (80 k-points, light settings) and 15 s (24 k-points, spin-polarised) on 4 vCPUs (AMD EPYC).", "r²SCAN single point, 10 runs (spin-polarised, light settings): from 9 s (11 atoms, 80 k-points) to 45 s (22 atoms, 50 k-points) on 16 vCPUs (AMD EPYC), summing to 3.5 min.", "r²SCAN relaxation, 4 runs (11 atoms): from 17 s (120 k-points, 6 steps) to 35 s (96 k-points, spin-polarised, 6 steps) on 16 vCPUs (AMD EPYC), summing to 98 s.", "r²SCAN single point with band energies, 2 runs (11 atoms, 243 k-points, spin-polarised): 45 s (bands at 19 k-points) and 51 s (bands at 180 k-points) on 16 vCPUs (AMD EPYC).", "r²SCAN single point with density of states (11 atoms, 48 k-points, 384-point k-mesh for the density of states, spin-polarised): 25 s on 16 vCPUs (AMD EPYC).", "r²SCAN+SOC single point with density of states (11 atoms, 48 k-points, 384-point k-mesh for the density of states): 1.8 min on 16 vCPUs (AMD EPYC).", "Together these used 2.4 vCPU-hours."]}}